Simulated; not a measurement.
{"series": "Capture at the (+1/0) level of C_Si in β-Si₃N₄, alone and with a neighbouring defect", "what_changes": "the neighbour", "about": "These values are gathered from the members' own records, and the series may have further members that aren't given here. A pair of members is compared in the methods that have both. The methods disagree on it if two put it in opposite orders, each by more than any stated margin, and it's otherwise too close to tell if one is within that margin. Signs are counted likewise. A percentage is null where the mean size is within the margin. Agreement between methods doesn't show that they're right.", "quantities": [{"quantity": "the level above the valence band, in eV", "methods_and_checks": ["DFT, in supercells of 120 to 224 sites, with the screened hybrid HSE06, r²SCAN with 1/ε∞ of exact exchange (DD-r²SCAN), the middle-range hybrid HISS and plain r²SCAN. Each has its own band edges and its own curves, along the line between the two charges' minima. A small v is a vacancy. HSE06's levels passed their lab check, missing 55 measured ones, mostly in Si, Ge and GaN, by 0.13 eV on average (10% of the gap), while HISS's and r²SCAN's failed it. HSE06's differences within a host missed by 0.14 eV, nearly their own mean size, its only three in oxides were about 0.4 eV too shallow, and no gate oxide or silicon nitride was checked."], "members": [{"member": "C_Si", "note": "Its own record has further notes. It's outside the gap in r²SCAN.", "HSE06": 0.45, "HISS": 1.02, "r²SCAN": 0.0}, {"member": "C_Si–v_N", "note": "Its own record has further notes.", "HSE06": 3.11, "DD-r²SCAN": 3.55, "HISS": 3.53, "r²SCAN": 2.45}, {"member": "C_Si–v_Si", "note": "Its own record has further notes. The search for starts, in HSE06 or r²SCAN, met a state well under its own lowest C_Si–v_Si(+1), at this charge or another, in which the host had rearranged further or another defect had formed. That state wasn't taken as a start.", "HSE06": 0.86, "DD-r²SCAN": 1.49, "HISS": 1.42}, {"member": "C_Si–H_i", "note": "0 is never the stable charge. Its own record has further notes.", "HSE06": 2.96, "DD-r²SCAN": 3.38, "HISS": 3.37, "r²SCAN": 2.29}, {"member": "C_N–C_Si", "note": "Its own record has further notes.", "HSE06": 0.88, "DD-r²SCAN": 1.13, "HISS": 1.15, "r²SCAN": 0.1}, {"member": "C_Si–O_N", "HSE06": 3.25, "DD-r²SCAN": 3.68, "HISS": 3.68, "r²SCAN": 2.59}, {"member": "C_Si–Mg_Si", "HSE06": 0.58, "DD-r²SCAN": 1.11, "HISS": 1.01, "r²SCAN": 0.02}, {"member": "Al_Si–C_Si", "note": "Its own record has further notes. It's outside the gap in r²SCAN. The search for starts, in HSE06 or r²SCAN, met a state well under its own lowest Al_Si–C_Si(+1), at this charge or another, in which the host had rearranged further or another defect had formed. That state wasn't taken as a start.", "DD-r²SCAN": 0.63, "HISS": 0.45, "r²SCAN": -0.31}, {"member": "C_Si–Ge_Si", "note": "Its own record has further notes.", "HSE06": 0.59, "DD-r²SCAN": 1.32}]}, {"quantity": "the mean of the two charges' relaxation energies, in eV", "methods_and_checks": ["DFT, in supercells of 120 to 224 sites, with the screened hybrid HSE06, r²SCAN with 1/ε∞ of exact exchange (DD-r²SCAN), the middle-range hybrid HISS and plain r²SCAN. Each has its own band edges and its own curves, along the line between the two charges' minima. A small v is a vacancy. These missed their lab check: 20 in HSE06, mostly in GaN, were too large by 0.17 eV on average (53% of their mean), as an offset and not a factor, though changes within a host were good to 28%."], "members": [{"member": "C_Si", "note": "Its own record has further notes. HSE06's, DD-r²SCAN's, HISS's and r²SCAN's rest on an extended curve.", "HSE06": 1.46, "DD-r²SCAN": 1.55, "HISS": 1.65}, {"member": "C_Si–v_N", "note": "Its own record has further notes.", "HSE06": 1.01, "HISS": 1.11, "r²SCAN": 0.99}, {"member": "C_Si–v_Si", "note": "Its own record has further notes. r²SCAN's rests on an extended curve."}, {"member": "C_Si–H_i", "note": "0 is never the stable charge. Its own record has further notes.", "DD-r²SCAN": 1.2, "HISS": 1.19, "r²SCAN": 1.09}, {"member": "C_N–C_Si", "note": "Its own record has further notes.", "HSE06": 2.28, "DD-r²SCAN": 2.32, "HISS": 2.55, "r²SCAN": 1.88}, {"member": "C_Si–O_N", "HISS": 1.05}, {"member": "C_Si–Mg_Si", "note": "HSE06's, DD-r²SCAN's and r²SCAN's rest on an extended curve.", "HSE06": 1.15, "DD-r²SCAN": 1.24}, {"member": "Al_Si–C_Si", "note": "Its own record has further notes. HSE06's, DD-r²SCAN's and r²SCAN's rest on an extended curve.", "HSE06": 0.85, "DD-r²SCAN": 0.94, "HISS": 0.99}, {"member": "C_Si–Ge_Si", "note": "Its own record has further notes. HSE06's, DD-r²SCAN's, HISS's and r²SCAN's rest on an extended curve.", "HSE06": 1.47, "DD-r²SCAN": 1.55, "HISS": 1.65}]}, {"quantity": "the classical barrier to capturing an electron, in eV, where the level is in the gap and the curves give one under 2.5", "methods_and_checks": ["DFT, in supercells of 120 to 224 sites, with the screened hybrid HSE06, r²SCAN with 1/ε∞ of exact exchange (DD-r²SCAN), the middle-range hybrid HISS and plain r²SCAN. Each has its own band edges and its own curves, along the line between the two charges' minima. A small v is a vacancy. These missed their lab check: half of 16 in HSE06 were 0.12 to 2.3 eV where the measured activation energy is under 0.09, so a high one doesn't show that the real capture is slow."], "members": [{"member": "C_Si", "note": "Its own record has further notes. HSE06's is not found, as the level stops moving."}, {"member": "C_Si–v_N", "note": "Its own record has further notes. HSE06's is not found, as the level stops moving."}, {"member": "C_Si–v_Si", "note": "Its own record has further notes. HSE06's is over 2.5."}, {"member": "C_Si–H_i", "note": "0 is never the stable charge. Its own record has further notes. HSE06's is not found, as too few points count."}, {"member": "C_N–C_Si", "note": "Its own record has further notes. HSE06's, DD-r²SCAN's, HISS's and r²SCAN's rest on an extended curve."}, {"member": "C_Si–O_N"}, {"member": "C_Si–Mg_Si", "note": "HSE06's is over 2.5."}, {"member": "Al_Si–C_Si", "note": "Its own record has further notes. HSE06's is over 2.5."}, {"member": "C_Si–Ge_Si", "note": "Its own record has further notes. HSE06's is not found, as the level stops moving."}]}, {"quantity": "the classical barrier to capturing a hole, in eV, where the level is in the gap and the curves give one under 2.5", "methods_and_checks": ["DFT, in supercells of 120 to 224 sites, with the screened hybrid HSE06, r²SCAN with 1/ε∞ of exact exchange (DD-r²SCAN), the middle-range hybrid HISS and plain r²SCAN. Each has its own band edges and its own curves, along the line between the two charges' minima. A small v is a vacancy. These missed their lab check: half of 16 in HSE06 were 0.12 to 2.3 eV where the measured activation energy is under 0.09, so a high one doesn't show that the real capture is slow."], "members": [{"member": "C_Si", "note": "Its own record has further notes. HSE06's, DD-r²SCAN's and HISS's rest on an extended curve."}, {"member": "C_Si–v_N", "note": "Its own record has further notes."}, {"member": "C_Si–v_Si", "note": "Its own record has further notes. HSE06's, DD-r²SCAN's and r²SCAN's rest on an extended curve.", "HSE06": 0.0}, {"member": "C_Si–H_i", "note": "0 is never the stable charge. Its own record has further notes."}, {"member": "C_N–C_Si", "note": "Its own record has further notes.", "HSE06": 0.0, "DD-r²SCAN": 0.08, "HISS": 0.03}, {"member": "C_Si–O_N"}, {"member": "C_Si–Mg_Si", "note": "HSE06's, DD-r²SCAN's and r²SCAN's rest on an extended curve.", "HSE06": 0.06, "DD-r²SCAN": 0.0, "HISS": 0.01}, {"member": "Al_Si–C_Si", "note": "Its own record has further notes. DD-r²SCAN's rests on an extended curve.", "DD-r²SCAN": 0.02}, {"member": "C_Si–Ge_Si", "note": "Its own record has further notes. HSE06's, DD-r²SCAN's, HISS's and r²SCAN's rest on an extended curve."}]}]}